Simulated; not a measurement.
{"formula": "Ba3CaO4", "space_group": "Amm2", "property": "refractive index and optical absorption", "method": {"name": "r²SCAN by independent particles, moved to HSE06's gap, without excitons, local fields, phonons or spin–orbit coupling", "program": "dft", "known_error": "In our tests on 54 crystals with direct gaps over 1.2 eV, it missed the refractive index measured below the gap by 3% on average, while Abbe numbers were about a quarter too high, and absorption near the edge was often only half the measured."}, "notes": ["The onsets share the error of HSE06's gap. In our tests on 150 semiconductors to which it gave 1 to 4 eV, HSE06 missed the measured gap by 0.3 eV on average, and was up to about 1 eV too narrow in ionic ones.", "The remaining notes are on the crystal's structure and ground state.", "The gap in r²SCAN is typically 20 to 30% too narrow, by our tests."], "values": {"refractive_index_at_long_wavelengths": 1.9, "electronic_permittivity": 3.6, "refractive_index_at_589_nm": 1.94, "refractive_index_at_589_nm_by_polarisation": {"along a": 1.94, "along b": 1.94, "along c": 1.93}, "birefringence_at_long_wavelengths": 0.009, "birefringence_at_589_nm": 0.01, "abbe_number": 30, "onset_of_direct_absorption_at_1_per_μm_eV": 4.17, "onset_above_band_gap_eV": 0.41, "onset_of_direct_absorption_at_10_per_μm_eV": 4.94, "direct_absorption_at_589_nm_per_μm": 0, "efficiency_of_an_ideal_solar_cell_0.5_μm_thick_by_direct_absorption_percent": 0.1}, "structure": {"cell": {"a": 5.317, "b": 7.775, "c": 7.768}, "sites": [["Ba", "2a", 0, 0, 0], ["Ba", "4e", 0.5, 0.2499, 0.246], ["Ca", "2a", 0, 0, 0.4725], ["O", "2b", 0.5, 0, 0.5049], ["O", "2b", 0.5, 0, 0.9955], ["O", "4d", 0, 0.2205, 0.2879]], "relaxed_in": "r²SCAN", "starting_structure": "a calculated one from the Open Quantum Materials Database"}, "ground_state": {"method": "r²SCAN", "program": "dft", "energy_above_hull_meV_per_atom": 103, "magnetic_order": "none"}, "notes_on_the_results": {"notes": ["Every transition is moved up by 0.97 eV, which makes the least direct gap 3.75 eV, as in HSE06. That is also its band gap.", "The transition across r²SCAN's least direct gap, at Γ, is weak: its Kane energy 2|p|²/m is 0.06 eV, as a mean over polarisations (0.00 along a, 0.00 along b and 0.19 along c). The first transition at that point whose mean Kane energy is 1 eV or more lies 1.34 eV higher.", "Direct absorption that is under 1 per μm, but can still matter in a thick piece, begins at the least direct gap of 3.75 eV.", "Some polarisation reaches 1 per μm at 4.04 eV, and at 4.26 eV all of them do, a spread of 0.22 eV. By axis, it is first reached at 4.04 eV along a, 4.22 eV along b and 4.26 eV along c.", "Up to 11 eV, the mean ε₂, smoothed, has a peak of 4.7 at 10.3 eV."]}, "run_times": {"this_property": ["HSE06 single point with band energies (8 atoms, 54 k-points, bands at 4 k-points): 14 s on 16 vCPUs (AMD EPYC).", "r²SCAN single point with independent-particle optics, 2 runs (8 atoms, 96 k-points): 19 s (1 k-point for the optics, 36 empty bands) and 3.4 min (52 empty bands) on 4 vCPUs (AMD EPYC).", "Together these used 19 vCPU-minutes."]}}